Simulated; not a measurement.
{"formula": "BiSbO4", "space_group": "C2/c", "property": "point defect", "of": {"defect": "Sn on Bi's site"}, "method": {"name": "r²SCAN supercell at one k-point, searched from several starting structures in PBEsol, corrected for its size, and set against HSE06's band edges", "program": "VASP 6.6.1, with our DFT code for the band edges and the permittivity, and pydefect 0.10.1 for the correction", "known_error": "Twenty donors' levels were 0.15 eV from measured ones on average, but the seven deeper than 0.1 eV were 0.4 off and the worst 1.4; formation energies were 0.5 eV off for Schottky and Frenkel pairs, nearly all in halides, and a like calculation of neutral oxygen vacancies was 0.8 eV off."}, "notes": ["Charges from +1 to −1 were calculated, in a supercell of 60 atoms whose images lie 9.5 Å apart. There, at one mean-value k-point, away from Γ, VASP relaxed nine defect structures with PBEsol, and then, with r²SCAN, the best at each charge that the defect held. A relaxation stops, often at its first step in the second functional, once it is predicted to gain under 4 meV more in the first or 8 meV in the second, and that gain is counted. One that runs out of steps may have up to 50 meV left. The size correction (after Kumagai and Oba) uses a static permittivity of 15 to 25 by axis.", "Only the nearest neighbours are listed, so longer bonds may be left out. In such a compound of Bi, HSE06's gap may be too wide as well as too narrow, and the levels' depths err with it. The edges' error also passes into the formation energies of charged states, and of those with a shallow or localised carrier.", "The remaining notes are on the crystal's structure and ground state.", "With spin–orbit coupling a gap in r²SCAN is usually too narrow, so it needn't be nearer the real one than the gap without."], "values": {"host_band_gap_eV": 4.29, "stable_charges": [1, 0, -1], "transition_levels": [{"charges": "+1/0", "above_valence_band_eV": 1.64, "below_conduction_band_eV": 2.65}, {"charges": "0/-1", "above_valence_band_eV": 2.39, "below_conduction_band_eV": 1.9}], "formation_energy_with_fermi_level_at_valence_band_top_eV": {"+1": 0.17, "0": 1.81, "-1": 4.21}, "formation_energy_with_fermi_level_in_mid_gap_eV": 1.81, "growth_for_these_energies": {"favours_the_defect": "most", "chemical_potentials_from_elements_at_0_K_eV": {"Sn": -1.52, "Bi": -0.47}, "in_equilibrium_with": ["solid SnO₂ from the Materials Project", "solid BiSb₃O₈ from our own calculations"]}, "unpaired_electrons": {"+1": 0, "0": 1, "-1": 0}, "capture_of_a_carrier": {"charge_before": -1, "captures": "hole", "zero_phonon_line_eV": 2.39, "relaxation_energy_eV": 0.78, "mean_phonon_energy_meV": 51, "huang_rhys_factor": 15.4, "classical_barrier_to_nonradiative_capture_eV": 0.83, "emission_peak_if_radiative_eV": 1.61, "emission_width_at_300_K_eV": 0.54}}, "structure": {"cell": {"a": 12.056, "b": 4.917, "c": 5.507, "beta": 104.96}, "sites": [["Bi", "4e", 0, 0.2379, 0.25], ["Sb", "4c", 0.25, 0.25, 0], ["O", "8f", 0.0963, 0.0921, 0.9614], ["O", "8f", 0.1879, 0.4599, 0.6828]], "relaxed_in": "r²SCAN", "starting_structure": "a measured one from the Crystallography Open Database"}, "ground_state": {"method": "r²SCAN", "program": "our DFT code", "energy_above_hull_meV_per_atom": 0, "magnetic_order": "none"}, "notes_on_the_results": {"notes": ["Aligned by the mean electrostatic potential, HSE06's valence-band top lies 0.77 eV below r²SCAN's, and its conduction-band bottom 0.23 eV above r²SCAN's, whose gap is 3.29 eV with the supercell's settings. These values leave out spin–orbit coupling, which narrows the ground state's gap by 0.19 eV. Unless it is said below, a deep level stays put while those edges move, so its depth changes by that edge's shift.", "At a charge of −1, it has 4 O at 2.15 to 2.31 Å, where Bi had 4 O at 2.15 to 2.31 Å. At a charge of 0, with one unpaired electron and 49% of the atoms' spin on one Sn, it has 4 O at 2.04 to 2.21 Å, where Bi had 4 O at 2.15 to 2.31 Å. At a charge of +1, it has 4 O at 1.98 to 2.14 Å, where Bi had 4 O at 2.15 to 2.31 Å, and lies 0.3 Å off the site.", "At a charge of −1 the defect can capture a hole from the valence-band top, which frees 2.39 eV. The atoms then move, by 3.1 amu^½ Å in mass-weighted distance, and give 0.78 eV to phonons, so the emission peaks at 1.61 eV. Of that relaxation, 0.31 eV is the correction for the cell's size, mostly for the ions' polarisation beyond it. The motion and its forces are only those within the cell. By the forces that set off that motion, the phonons' mean energy is 51 meV, and so the Huang–Rhys factor is 15. That makes the band 0.47 eV wide at half its height in the cold, and 0.54 eV at 300 K. The two states' parabolas cross 0.83 eV up, which is the classical barrier to capture without light. Any error in HSE06's gap passes into these energies. Stiff modes rule the phonons' mean energy, so the Huang–Rhys factor is a lower bound. The hole is taken from its band's edge, though by this method it first traps itself in this crystal, by 0.43 eV, which would lower the zero-phonon line by as much. In our tests in GaN, this method's emission peaks were 0.15 to 0.9 eV too low.", "O₂ is taken as no richer than at 1000 K and 1 bar, and all else is at 0 K. With the Fermi level less than 0.09 eV below the conduction-band bottom its energy is below zero, so it would form until it had pushed the Fermi level back.", "The remaining notes are on the crystal's structure and ground state.", "Without spin–orbit coupling, a wide gap in r²SCAN of an oxide of Bi is typically within about 10% of the measured edge of absorption."]}, "run_times": {"this_property": ["Our DFT code, r²SCAN single point (12 atoms, 60 k-points): 7 s on 4 vCPUs (AMD EPYC).", "Our DFT code, HSE06 single point with band energies (12 atoms, 48 k-points, bands at 1 k-point): 37 s on 16 vCPUs (AMD EPYC).", "Our DFT code, r²SCAN single point with band energies (12 atoms, 120 k-points, bands at 4 k-points): 11 s on 4 vCPUs (AMD EPYC).", "Our DFT code, r²SCAN DFPT Γ-point phonons, permittivity and Born charges with their ground state (12 atoms, 60 k-points, further k-points of its own for the field's response): 15 s on 16 vCPUs (AMD EPYC).", "pydefect, finite-size charge corrections, 9 runs: 2 to 3 s each on 4 vCPUs (AMD EPYC), summing to 20 s.", "Its runs, timed or not, include those on the perfect crystal, and any on an element, but not those behind its hull of competing phases."]}}